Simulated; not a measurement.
{"formula": "LaAu2As2", "space_group": "Cmcm", "property": "orbital make-up of the electronic states", "method": {"name": "r²SCAN, with Löwdin's projections of the states", "program": "our DFT code", "known_error": "In our tests on 61 crystals, our DFT code and VASP agreed within 0.05 eV on a centre and 1 point on a share nine times in ten, but another choice of orbitals often changes a share by 10 to 60% of itself, and typically moves a centre by 0.1 eV, or by 0.3 for an early metal's d and 0.7 for a metal's p."}, "notes": ["Our DFT code projects the states on free atoms' orbitals, made orthogonal by Löwdin's method, and our own script averages over energy, so counts and shares are approximate.", "A shell's centre is the mean energy of the middle 80% of its filled states, over all its element's atoms, and its marks are the means around their 10% and 90% points. Its count includes its share of the bonds, so a formally empty shell has one too.", "Energies are from the Fermi level, and states are counted down to −12 eV, or −17 for La 5d, As 4s and As 4p. A shell may have gaps between its marks, so its centre is a mean and needn't be a level. Weight in a distant band can pull a mark far out, and the centre too.", "Densities of states are of both spins, and are converged to about 5%, except beside narrow peaks and in dips. Those at the Fermi level are averaged over about 0.1 eV, so beside a steep edge they take in its tail.", "The rest of the states lies in shells that aren't named, such as most elements' outer s, or in no orbital, as between the atoms. Most metals' empty p shells aren't projected on, so their neighbours' counts and shares take in part of that weight.", "The d shell of La is wide enough to take in part of the neighbours' states, so its weight in the filled states and at the Fermi level can be too high.", "The f shell of La is empty in the free atom, so its count is mixed in from other states, and its weight in the filled states and at the Fermi level depends much on the projection.", "These states are calculated without spin–orbit coupling, which would split Au 5d."], "values": {"filled_shells": {"La 5d": {"electrons_per_atom": 2.1, "centre_eV": null, "lower_mark_eV": null, "upper_mark_eV": -0.7}, "La 4f": {"electrons_per_atom": 0.2, "centre_eV": -1.78, "lower_mark_eV": -5.9, "upper_mark_eV": -0.3}, "Au 5d": {"electrons_per_atom": 9.7, "centre_eV": -4.46, "lower_mark_eV": -6.2, "upper_mark_eV": -2.4}, "As 4s": {"electrons_per_atom": 1.6, "centre_eV": -10.7, "lower_mark_eV": -11.8, "upper_mark_eV": -6.3}, "As 4p": {"electrons_per_atom": 3.6, "centre_eV": -2.77, "lower_mark_eV": -6.1, "upper_mark_eV": -0.8}}, "states_at_the_fermi_level_per_eV_per_atom": 0.33, "mean_states_per_eV_per_atom_in_ranges_from_the_fermi_level": {"−1.5 to 0 eV": 0.55, "−0.3 to 0 eV": 0.37, "0 to 0.3 eV": 0.26, "0 to 1.5 eV": 0.26}, "shares_at_the_fermi_level_percent": {"As 4p": 44, "La 5d": 17, "Au 5d": 14, "La 4f": 5, "As 4s": 3, "the rest": 17}, "states_at_the_fermi_level_per_eV_per_atom_of_its_element": {"La 5d": 0.28, "La 4f": 0.079, "Au 5d": 0.12, "As 4s": 0.025, "As 4p": 0.37}}, "structure": {"cell": {"a": 4.152, "b": 25.141, "c": 4.123}, "sites": [["La", "4c", 0, 0.154, 0.25], ["Au", "4c", 0, 0.5403, 0.25], ["Au", "4c", 0, 0.9562, 0.25], ["As", "4c", 0, 0.3874, 0.25], ["As", "4c", 0, 0.7502, 0.25]], "relaxed_in": "r²SCAN", "starting_structure": "a calculated one from the Alexandria database"}, "ground_state": {"method": "r²SCAN", "program": "our DFT code", "energy_above_hull_meV_per_atom": 41, "magnetic_order": "none"}, "notes_on_the_results": {"notes": ["Part of La 5d lies far down, among the s bands, which pull its lower mark down to −9.9 eV, and can pull its centre too, which comes out at −3.07 eV, so neither is given as a value.", "Within 1.5 eV of the Fermi level the density of states, per eV and atom and averaged over about 0.1 eV, is highest (0.94) at −1.40 eV. Within 1.5 eV of the Fermi level it is lowest (0.20) at +0.65 eV."]}, "run_times": {"this_property": ["Our DFT code, r²SCAN single point with density of states (10 atoms, 9×9×9 k-mesh, 16×16×16 k-mesh for the density of states): 1.8 min on 16 vCPUs (Intel Xeon)."]}}